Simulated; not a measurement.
{"material": "MoNi3", "structure_type": "space group Pmmn", "space_group": "Pmmn (59)", "method": "Plane-wave PAW DFT, on a perfect, fully ordered crystal. r²SCAN, PBEsol and RPBE each relaxed it at 0 K within its space group, and searched its primitive cell for a lower electronic or magnetic state. Each keeps its own lattice. The main method is r²SCAN, whose lattice and moments any further method takes, with no such search. Spin–orbit coupling is left out unless it's named. The linearised Boltzmann equation was solved with harmonic phonons and their couplings from density-functional perturbation theory. It leaves out thermal expansion, anharmonicity, defects, and scattering by other electrons or by spins. A mean resistivity is that of the mean conductivity. A mean free path is the Fermi surface's ρλ over the resistivity, unless it's weighted by the current.", "lab_check": "This method missed its lab check. At room temperature the main method differed from the measured phonon-limited resistivities of 10 compounds by a factor of 1.6 on average (7 too low). Studies of one compound can differ by 70%. It differed from 16 less certain values, most of which include defects' resistance, by a factor of 1.9 on average (15 too low).", "conventional_cell_by_method": {"r²SCAN": {"a_A": 4.1975, "b_A": 4.9759, "c_A": 4.4196}, "PBEsol": {"a_A": 4.1782, "b_A": 4.9678, "c_A": 4.4061}, "RPBE": {"a_A": 4.2665, "b_A": 5.0722, "c_A": 4.4976}}, "primitive_cell_in_r²SCAN": {"vectors_A": [[4.1975, 0.0, 0.0], [0.0, 4.9759, 0.0], [0.0, 0.0, 4.4196]], "fractional_sites": [["Mo", 0.0, 0.0, 0.1544], ["Mo", 0.5, 0.5, 0.8456], ["Ni", 0.0, 0.5, 0.1666], ["Ni", 0.5, 0.0, 0.8334], ["Ni", 0.0, 0.7487, 0.6595], ["Ni", 0.0, 0.2513, 0.6595], ["Ni", 0.5, 0.2487, 0.3405], ["Ni", 0.5, 0.7513, 0.3405]]}, "by_method": {"r²SCAN": {"resistivity_uohm_cm": {"295 K": {"along a": 46.2, "along b": 9.86, "along c": 60.4, "mean": 21.5}, "373 K": {"along a": 59.7, "along b": 12.7, "along c": 78.2, "mean": 27.7}, "673 K": {"along a": 108.0, "along b": 23.7, "along c": 146.0, "mean": 51.5}}, "at_295_K": {"mean_free_path_nm": {"along a": 4.41, "along b": 4.89, "along c": 4.79}, "current_weighted_mean_free_path_nm": {"along a": 5.26, "along b": 5.31, "along c": 5.95}}, "on_the_0_K_Fermi_surface": {"electron_phonon_coupling": 0.319, "transport_coupling": {"along a": 0.343, "along b": 0.311, "along c": 0.336}, "log_mean_phonon_meV": 21.8, "squared_plasma_energy_eV2": {"along a": 7.74, "along b": 32.6, "along c": 5.84}}}, "PBEsol": {"resistivity_uohm_cm": {"295 K": {"along a": 44.6, "along b": 9.67, "along c": 60.2, "mean": 21.1}, "373 K": {"along a": 57.8, "along b": 12.5, "along c": 78.3, "mean": 27.3}, "673 K": {"along a": 107.0, "along b": 23.8, "along c": 147.0, "mean": 51.5}}, "at_295_K": {"mean_free_path_nm": {"along a": 4.38, "along b": 4.97, "along c": 4.75}, "current_weighted_mean_free_path_nm": {"along a": 5.22, "along b": 5.37, "along c": 5.93}}, "on_the_0_K_Fermi_surface": {"electron_phonon_coupling": 0.298, "transport_coupling": {"along a": 0.322, "along b": 0.29, "along c": 0.317}, "log_mean_phonon_meV": 22.1, "squared_plasma_energy_eV2": {"along a": 7.6, "along b": 30.9, "along c": 5.54}}}, "RPBE": {"resistivity_uohm_cm": {"295 K": {"along a": 52.0, "along b": 10.8, "along c": 66.5, "mean": 23.7}, "373 K": {"along a": 67.1, "along b": 14.0, "along c": 86.3, "mean": 30.6}, "673 K": {"along a": 122.0, "along b": 26.5, "along c": 161.0, "mean": 57.5}}, "at_295_K": {"mean_free_path_nm": {"along a": 4.03, "along b": 4.58, "along c": 4.43}, "current_weighted_mean_free_path_nm": {"along a": 4.83, "along b": 4.97, "along c": 5.52}}, "on_the_0_K_Fermi_surface": {"electron_phonon_coupling": 0.308, "transport_coupling": {"along a": 0.336, "along b": 0.3, "along c": 0.328}, "log_mean_phonon_meV": 20.5, "squared_plasma_energy_eV2": {"along a": 6.79, "along b": 28.5, "along c": 5.21}}}, "r²SCAN with spin–orbit coupling": {"resistivity_uohm_cm": {"295 K": {"along a": 48.7, "along b": 10.2, "along c": 62.7, "mean": 22.3}, "373 K": {"along a": 62.9, "along b": 13.1, "along c": 81.3, "mean": 28.7}, "673 K": {"along a": 115.0, "along b": 24.5, "along c": 152.0, "mean": 53.4}}, "at_295_K": {"mean_free_path_nm": {"along a": 4.3, "along b": 4.82, "along c": 4.64}, "current_weighted_mean_free_path_nm": {"along a": 5.18, "along b": 5.22, "along c": 5.84}}, "on_the_0_K_Fermi_surface": {"electron_phonon_coupling": 0.322, "transport_coupling": {"along a": 0.343, "along b": 0.312, "along c": 0.338}, "log_mean_phonon_meV": 21.8, "squared_plasma_energy_eV2": {"along a": 7.37, "along b": 31.6, "along c": 5.65}}}}, "mean_resistivity_at_295_K": {"range_across_methods_as_percent_of_their_mean": 12.0, "over_copper's_in_the_same_functional": {"r²SCAN": 13.0, "PBEsol": 13.0, "RPBE": 12.7, "r²SCAN with spin–orbit coupling": 13.4}}, "convergence_in_r²SCAN_at_295_K": {"meshes": {"electrons": [15, 12, 12], "phonons": [3, 3, 3], "scattering": [16, 12, 12]}, "compared_with": "only a scattering mesh of half the divisions", "largest_change_of_the_resistivity_along_an_axis_percent": -0.2}, "run_times": ["r²SCAN relaxation of the crystal, with a search for lower electronic states, in the DFT code (8 atoms): 155 s on 32 vCPUs (AMD EPYC 9755).", "PBEsol relaxation of the crystal, with a search for lower electronic states, in the DFT code (8 atoms): 112 s on 32 vCPUs (Intel Xeon).", "RPBE relaxation of the crystal, with a search for lower electronic states, in the DFT code (8 atoms): 129 s on 32 vCPUs (Intel Xeon).", "r²SCAN phonons and phonon-limited resistivity, in the DFT code, 2 runs (8 atoms): 121 to 133 s each on one H100.", "PBEsol phonons and phonon-limited resistivity, in the DFT code, 2 runs (8 atoms): 88 to 119 s each on one H100.", "RPBE phonons and phonon-limited resistivity, in the DFT code, 2 runs (8 atoms): 79 to 100 s each on one H100.", "r²SCAN with spin–orbit coupling phonons and phonon-limited resistivity, in the DFT code, 2 runs (8 atoms): 566 to 608 s each on one H100."]}